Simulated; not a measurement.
{"formula": "ScTaIr2Sb2", "space_group": "Pmn2_1", "property": "Mössbauer parameters", "of": {"nucleus": "121Sb"}, "method": {"name": "r²SCAN", "program": "dft", "known_error": "In our tests its isomer shifts missed 16 measured ones by 0.5 mm/s on average, and its quadrupole couplings missed 83 measured ones of various elements, three of them Sb's, by 10% in the median."}, "notes": ["The parameters are for atoms at rest. Velocities are for the γ ray of 37.13 keV. The coupling is eQVzz, for the ground level's tabulated quadrupole moment Q of −543 mb (Stone, IAEA, INDC(NDS)-0833, 2021). A site's number counts its element's sites in the structure's order.", "The isomer shift is against InSb, from the density at the nucleus by a straight line that is fitted to the measured shifts of 16 sites. In our tests that line put InSb itself at +0.47 mm/s, and not at zero. How well it ranks similar crystals hasn't been tested.", "Spin–orbit coupling is left out, which can move the gradients at and beside Ta, Ir and Sb. In our tests it moved some heavy elements' by next to nothing, and Bi's in Bi₂Se₃ by over half.", "Where the asymmetry is near 1, the signs and Vzz's axis say little.", "The remaining notes are on the crystal's structure and ground state.", "With spin–orbit coupling a gap in r²SCAN is usually too narrow, so it needn't be nearer the real one than the gap without."], "caution": "Some of these results are doubtful; see the notes after them.", "values": {"sites": {"Sb1": {"isomer_shift_mm_per_s": 2.59, "quadrupole_coupling_mm_per_s": 1.79, "Vzz_1e21_V_per_m2": 4.08, "asymmetry": 0.98}, "Sb2": {"isomer_shift_mm_per_s": 2.87, "quadrupole_coupling_mm_per_s": 1.5, "Vzz_1e21_V_per_m2": 3.43, "asymmetry": 0.98}}, "mean_isomer_shift_mm_per_s": 2.73}, "structure": {"cell": {"a": 4.419, "b": 8.841, "c": 6.244}, "sites": [["Sc", "2a", 0, 0.1243, 0], ["Ta", "2a", 0, 0.623, 0.013], ["Ir", "2a", 0, 0.3865, 0.2726], ["Ir", "2a", 0, 0.8612, 0.2415], ["Sb", "2a", 0, 0.12, 0.4972], ["Sb", "2a", 0, 0.6315, 0.5181]], "relaxed_in": "r²SCAN", "starting_structure": "a calculated one from the Open Quantum Materials Database"}, "ground_state": {"method": "r²SCAN", "program": "dft", "energy_above_hull_meV_per_atom": 0, "magnetic_order": "none"}, "notes_on_the_results": {"notes": ["At Sb1 the asymmetry is so near 1 that the quadrupole coupling and Vzz have no sign.", "At Sb2 the asymmetry is so near 1 that the quadrupole coupling and Vzz have no sign.", "By Löwdin's projections, Sb1's valence shell holds 1.56 s and 3.70 p electrons, of which the p orbital along the axis of Vzz holds 1.26 electrons, and the two across it 1.22 each on average; Sb2's valence shell holds 1.54 s and 3.62 p electrons, of which the p orbital along the axis of Vzz holds 1.22 electrons, and the two across it 1.20 each on average. These counts move charge from anions to cations, so they compare only between sites with like neighbours, and to about 0.03 electron. In our tests an imbalance of under 0.2 electron followed the gradient poorly. In a few test crystals an s electron was worth about −19 mm/s of shift, and a p electron +1.", "The remaining notes are on the crystal's structure and ground state.", "Without spin–orbit coupling, a narrow gap in r²SCAN of a compound of Sb, Te, Hg or Tl can be too wide as well as too narrow."]}, "run_times": {"this_property": ["r²SCAN single point with electric field gradients (12 atoms, 144 k-points): 22 s on 4 vCPUs (AMD EPYC).", "r²SCAN single point (12 atoms, 144 k-points): 41 s on 4 vCPUs (AMD EPYC).", "Together these used 4.2 vCPU-minutes."]}}